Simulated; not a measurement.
{"formula": "Ti3Ta2Mo3", "space_group": "Immm", "property": "relaxed structure and formation energy", "method": {"name": "r²SCAN", "program": "dft", "known_error": "On alloys and other crystals with few anions or none in our tests, it missed measured formation enthalpies by 0.05 eV per atom and volumes by 1.5% on average. Its competing phases and elements may have used any of our builds. Put on one zero, their energies agreed within 0.13 meV per atom in nine of ten, but about one magnetic run in fifty ended in another state."}, "notes": ["A learned potential took the relaxation's first steps, and DFT finished it. No distortion of lower symmetry was looked for, except any that an order of spins or orbitals brings, so the crystal may be unstable against one.", "The values with spin–orbit coupling rest on a further run, with no atom moved. All the others leave it out.", "The hull is built from a list of measured and predicted phases of these elements, in the same method. Most of those were relaxed by a learned potential and then loosely by DFT, which in a few left the potential's cell as it was.", "In our tests the cohesive energies of 22 transition metals missed by 0.4 eV per atom on average, and a compound carries its elements' errors in proportion.", "The states at the Fermi level are averaged over about 0.1 eV.", "A label such as Ti1 counts that element's sites, in the structure's order.", "The formation energy is relative to ω-Ti (lower in r²SCAN than its usual form), bcc Ta and bcc Mo.", "Our list of phases has no other structure of this formula, so none was compared."], "values": {"formation_energy_eV_per_atom": -0.041, "energy_above_hull_meV_per_atom": 94, "cohesive_energy_eV_per_atom": 5.9, "band_gap_eV": 0.0, "states_at_fermi_level_per_eV_per_atom": 1.23, "unenhanced_sommerfeld_coefficient_mJ_per_K2_per_mol_of_atoms": 2.91, "density_g_per_cm3": 9.99, "volume_Å3_per_atom": 16.48, "magnetic_order": "none", "formation_energy_with_spin_orbit_eV_per_atom": -0.043, "band_gap_with_spin_orbit_eV": 0.0, "states_at_fermi_level_with_spin_orbit_per_eV_per_atom": 1.23, "dimensions_of_bonding": 3, "is_polar": false, "nearest_neighbours_Å": {"Ti–Mo": 2.6, "Ta–Mo": 2.63}, "neighbours": {"Ti1": "8 Mo (4 at 2.67 and 4 at 2.86 Å) and 6 Ti (4 at 3.11 and 2 at 3.25 Å)", "Ti2": "6 Mo (2 at 2.60 and 4 at 2.86 Å), 4 Ta (2 at 2.91 and 2 at 3.19 Å) and 4 Ti (2 at 3.11 and 2 at 3.25 Å)", "Ta": "4 Mo (2 at 2.63 and 2 at 3.31 Å), 6 Ta (4 at 2.87 and 2 at 3.25 Å) and 4 Ti (2 at 2.91 and 2 at 3.19 Å)", "Mo1": "8 Ti (4 at 2.60 and 4 at 2.86 Å) and 6 Mo (4 at 3.17 and 2 at 3.25 Å)", "Mo2": "4 Ta (2 at 2.63 and 2 at 3.31 Å), 6 Ti (2 at 2.67 and 4 at 2.86 Å) and 4 Mo (2 at 3.17 and 2 at 3.25 Å)"}, "lowest_mixture_of_other_formulas": [{"formula": "Ti2TaMo2", "space_group": "R-3m", "share_of_atoms": 0.625, "formation_energy_eV_per_atom": -0.137, "structure_is_from": "Alexandria"}, {"formula": "TaMo", "space_group": "Pm-3m", "share_of_atoms": 0.25, "formation_energy_eV_per_atom": -0.199, "structure_is_from": "OQMD"}, {"formula": "Ti", "share_of_atoms": 0.125}], "energy_above_that_mixture_meV_per_atom": 94}, "structure": {"cell": {"a": 3.248, "b": 4.701, "c": 17.267}, "sites": [["Ti", "2a", 0, 0, 0], ["Ti", "4j", 0.5, 0, 0.3822], ["Ta", "4i", 0, 0, 0.2426], ["Mo", "2c", 0.5, 0.5, 0], ["Mo", "4j", 0.5, 0, 0.1229]], "relaxed_in": "r²SCAN", "before_relaxation": {"source": "a calculated one from the Alexandria database", "space_group": "Immm", "cell": {"a": 3.254, "b": 4.704, "c": 17.386}, "sites": [["Ti", "2a", 0, 0, 0], ["Ti", "4j", 0.5, 0, 0.382], ["Ta", "4i", 0, 0, 0.2431], ["Mo", "2c", 0.5, 0.5, 0], ["Mo", "4j", 0.5, 0, 0.1228]]}}, "notes_on_the_results": {"notes": ["No lower state came from starting with parallel or opposed spins."]}, "run_times": {"relaxation_and_ground_state": ["The learned potential PET-MAD, first guess at the structure, which DFT may not use (8 atoms): 14 s on 4 vCPUs (AMD EPYC).", "r²SCAN single point, 17 runs (8 atoms): from 10 s (288 k-points, light settings) to 38 s (288 k-points, spin-polarised, light settings) on 4 vCPUs (Intel Xeon), summing to 6.4 min.", "r²SCAN single point, 4 runs (16 atoms, 144 k-points, spin-polarised, light settings): 9 to 36 s each on 16 vCPUs, summing to 81 s.", "r²SCAN relaxation, 2 runs (8 atoms): 8 s (336 k-points, 6 steps) and 14 s (675 k-points, 4 steps) on 16 vCPUs.", "r²SCAN single point with band energies (8 atoms, 336 k-points, bands at 286 k-points): 16 s on 16 vCPUs (Intel Xeon).", "r²SCAN single point with density of states (8 atoms, 200 k-points, 1,600-point k-mesh for the density of states): 17 s on 16 vCPUs (Intel Xeon).", "r²SCAN+SOC single point with density of states (8 atoms, 200 k-points, 1,600-point k-mesh for the density of states): 39 s on 16 vCPUs (Intel Xeon).", "Together these used 73 vCPU-minutes."]}}